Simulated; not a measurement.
{"material": "VNi₂Ga on InAs(110)", "family": "metallic compounds on III–V and II–VI semiconductors", "design": {"semiconductor": "InAs", "face": "(110)", "contact": "VNi2Ga"}, "name": "VNi₂Ga on InAs(110)", "semiconductor": "InAs", "semiconductor_face": "(110)", "contact": "VNi2Ga", "contact_structure": "relaxed from COD 1522462", "contact_space_group": "Fm-3m", "spin": "none, so any magnetic order is left out", "terminating_element": null, "segregated_element": null, "method": "Periodic cells of alternating semiconductor and contact, each with two interfaces and its own orientation of the contact, which takes the strain. The learned potential PET-MAD chose each cell's endings and arrangement. Our DFT code then relaxed all but the semiconductor's middle in r²SCAN (PAW, 480 eV). A barrier joins r²SCAN's Fermi level to the bulk's HSE06 band edges through the electrostatic potential in that middle, with spin–orbit coupling in the valence edge. It and the interface energy are means of the cell's two interfaces. The interface energy is against the bulk semiconductor and the strained contact, whose strain energy is the learned potential's, at the chemical potentials given, which are in the middle of any range that is left free, and against the pure element for any added atoms. That with no reservoir has each cell at the potentials that favour it least, of those that the two crystals allow. A relaxation has settled once its forces are under 0.12 eV/Å and the next step promises under 0.03 eV, or once they are under 0.35 eV/Å and two steps have gained under 0.03 eV.", "check_against_measurements": {"summary": "This method failed its comparison with measurements on such contacts. Against 47 published barriers of cleanly laid contacts on III–V crystals, nearly all pure metals and two on an antimony-covered face, it was 0.30 eV off (root mean square), and 0.19 eV too low on average. The difference between two contacts on one crystal was 0.22 eV off, which is worse than the 0.17 eV of predicting none, though the difference between two semiconductors under one metal did beat that. These compounds, the ordered alloys and interface energies are unchecked. So these values are this method's, and aren't known to be a real contact's.", "properties": {}}, "notes": ["arsenic's chemical potential is against its layers as r²SCAN relaxed them, which lie much further apart than in grey arsenic", "every interface is clean and at 0 K; the search lets the outer 3 to 4 Å of each crystal mix, which for a reactive metal can take up most or all of the contact, as that may be only 11 Å thick", "the search is short and can miss the lowest arrangement, and the barriers have no image lowering or band bending", "the k-mesh is shifted to leave out the zone's centre, so states at a band's very edge aren't sampled; a negative barrier means that the Fermi level lies in the band, and its size is rough", "VASP supplied the band edges' small steps from the k-mesh to the true extrema, and the spin–orbit shift"], "caution": "Some of these results are doubtful; see the notes after them.", "electron_barrier_eV": -0.62, "hole_barrier_eV": 0.87, "hse06_band_gap_eV": 0.25, "interface_energy_J_per_m2": 0.7, "interface_energy_with_no_reservoir_J_per_m2": 1.1, "values_are": "means over the cells", "cells_without_a_result": 0, "barrier_standard_error_eV": 0.1, "barrier_standard_error_is": "from the 0.14 eV by which such a contact's cells usually scatter", "chemical_potentials_against_the_elements_eV": {"In": -0.39, "As": -0.39, "V": -0.41, "Ni": -0.2, "Ga": -0.41}, "cells": [{"contact_face": "(100)", "contact_strains_percent": [6.4, 0.3], "area_angstrom2": 105.5, "formula": "As54Ga31In52Ni73V30", "electron_barrier_eV": -0.64, "hole_barrier_eV": 0.89, "interface_energy_J_per_m2": 0.7, "rough_electron_barriers_at_the_semiconductors_upper_and_lower_faces_from_the_field_in_its_middle_eV": [-0.56, -0.72], "k_mesh": [4, 2, 1], "largest_force_eV_per_angstrom": 0.099, "relaxation_settled": true, "thickest_mixed_layer_angstrom": 0.3, "contact_atoms": 134, "contact_atoms_over_3.6_angstrom_from_the_semiconductors": 88, "structure_from_the_learned_potential": {"lattice_angstrom": [[0.0, 6.108, 0.0], [-17.276, 0.0, 0.0], [-4.249, 3.041, 43.1]], "species": ["Ni", "Ni", "Ni", "Ni", "Ni", "Ni", "Ni", "Ni", "Ni", "Ni", "Ni", "Ni", "Ga", "V", "V", "Ga", "V", "V", "Ga", "V", "V", "Ga", "Ga", "Ga", "Ni", "Ni", "Ni", "Ni", "Ni", "Ni", "Ni", "Ni", "Ni", "Ni", "Ni", "Ni", "As", "As", "As", "As", "As", "In", "Ga", "In", "In", "In", "In", "As", "In", "As", "In", "In", "As", "As", "As", "In", "As", "In", "As", "As", "In", "In", "As", "In", "As", "As", "In", "In", "As", "In", "In", "As", "In", "As", "In", "As", "In", "As", "In", "As", "In", "As", "In", "As", "In", "As", "In", "As", "In", "As", "In", "As", "In", "As", "In", "As", "In", "As", "In", "As", "In", "As", "In", "As", "In", "As", "In", "As", "In", "As", "In", "As", "In", "As", "In", "As", "In", "As", "In", "In", "As", "As", "In", "In", "As", "As", "In", "In", "As", "As", "As", "As", "In", "In", "In", "In", "In", "In", "As", "As", "As", "As", "As", "Ni", "Ni", "Ni", "Ni", "Ni", "Ni", "Ni", "Ni", "Ni", "Ni", "Ni", "Ni", "Ni", "Ga", "Ga", "V", "Ga", "V", "V", "Ga", "V", "V", "Ga", "V", "Ga", "Ni", "Ni", "Ni", "Ni", "Ni", "Ni", "Ni", "Ni", "Ni", "Ni", "Ni", "Ni", "Ga", "Ga", "Ga", "Ga", "Ga", "Ga", "V", "V", "V", "V", "V", "V", "Ni", "Ni", "Ni", "Ni", "Ni", "Ni", "Ni", "Ni", "Ni", "Ni", "Ni", "Ni", "Ga", "Ga", "Ga", "Ga", "Ga", "Ga", "V", "V", "V", "V", "V", "V", "Ni", "Ni", "Ni", "Ni", "Ni", "Ni", "Ni", "Ni", "Ni", "Ni", "Ni", "Ni", "Ga", "Ga", "Ga", "Ga", "Ga", "Ga", "V", "V", "V", "V", "V", "V"], "cartesian_positions_angstrom": [[-5.977, 3.78, -18.666], [-11.922, 0.842, -18.582], [-14.624, 0.681, -18.586], [-11.725, 3.769, -18.553], [-14.813, 3.899, -18.58], [-6.188, 0.832, -18.619], [-0.439, 0.888, -18.568], [-8.843, 0.822, -18.529], [-3.119, 0.696, -18.563], [-3.299, 3.899, -18.571], [-0.27, 3.691, -18.555], [-9.026, 3.803, -18.511], [-4.752, 5.42, -17.355], [-13.199, 5.278, -17.276], [-1.675, 5.29, -17.26], [-16.27, 5.398, -17.268], [-4.632, 2.268, -17.247], [-7.57, 5.321, -17.22], [-7.359, 2.405, -17.21], [-10.427, 2.233, -17.16], [-16.063, 2.228, -17.199], [-1.875, 2.346, -17.192], [-10.306, 5.421, -17.096], [-13.354, 2.347, -17.124], [-11.967, 0.714, -16.023], [-11.801, 3.858, -15.99], [-14.701, 0.542, -15.961], [-8.774, 0.97, -15.926], [-14.765, 4.023, -15.946], [-3.246, 0.566, -15.901], [-0.306, 0.895, -15.89], [-8.902, 3.645, -15.859], [-0.213, 3.648, -15.891], [-3.349, 4.039, -15.91], [-6.093, 0.58, -15.757], [-6.081, 4.077, -15.681], [-4.589, 2.306, -14.761], [-1.624, 5.281, -14.69], [-13.133, 5.291, -14.61], [-7.9, 5.367, -14.566], [-4.625, 5.393, -14.396], [-10.614, 2.258, -14.34], [-16.129, 5.284, -14.354], [-15.728, 2.283, -14.312], [-1.732, 2.346, -14.162], [-7.42, 2.38, -14.081], [-13.047, 0.029, -11.979], [-10.762, 1.365, -11.909], [-17.058, 5.949, -11.863], [-15.113, 1.662, -11.834], [-4.31, 0.149, -11.783], [-8.561, 6.001, -11.77], [-1.987, 1.421, -11.74], [-6.563, 1.576, -11.715], [-12.94, 4.593, -9.819], [-10.846, 2.982, -9.776], [-4.314, 4.582, -9.743], [-2.133, 3.081, -9.691], [-8.688, 4.489, -9.668], [0.021, 4.573, -9.656], [-15.094, 3.107, -9.633], [-6.483, 3.099, -9.574], [-10.817, 1.529, -7.582], [-12.938, 6.071, -7.576], [-2.165, 1.538, -7.563], [-15.082, 1.507, -7.555], [-4.294, 6.096, -7.544], [-8.669, 6.117, -7.537], [-6.47, 1.482, -7.529], [0.005, 0.04, -7.52], [-10.797, 3.054, -5.399], [-12.957, 4.581, -5.399], [-6.478, 3.054, -5.399], [-8.638, 4.581, -5.399], [-2.16, 3.054, -5.399], [-4.319, 4.581, -5.399], [-15.116, 3.054, -5.399], [0.0, 4.581, -5.399], [-8.638, 0.0, -3.239], [-10.797, 1.527, -3.239], [-4.319, 0.0, -3.239], [-6.478, 1.527, -3.239], [0.0, 0.0, -3.239], [-2.16, 1.527, -3.239], [-12.957, 0.0, -3.239], [-15.116, 1.527, -3.239], [-6.478, 3.054, -1.08], [-8.638, 4.581, -1.08], [-2.16, 3.054, -1.08], [-4.319, 4.581, -1.08], [-15.116, 3.054, -1.08], [0.0, 4.581, -1.08], [-10.797, 3.054, -1.08], [-12.957, 4.581, -1.08], [-4.319, 0.0, 1.08], [-6.478, 1.527, 1.08], [0.0, 0.0, 1.08], [-2.16, 1.527, 1.08], [-12.957, 0.0, 1.08], [-15.116, 1.527, 1.08], [-8.638, 0.0, 1.08], [-10.797, 1.527, 1.08], [-2.16, 3.054, 3.239], [-4.319, 4.581, 3.239], [-15.116, 3.054, 3.239], [0.0, 4.581, 3.239], [-10.797, 3.054, 3.239], [-12.957, 4.581, 3.239], [-6.478, 3.054, 3.239], [-8.638, 4.581, 3.239], [0.0, 0.0, 5.399], [-2.16, 1.527, 5.399], [-12.957, 0.0, 5.399], [-15.116, 1.527, 5.399], [-8.638, 0.0, 5.399], [-10.797, 1.527, 5.399], [-4.319, 0.0, 5.399], [-6.478, 1.527, 5.399], [-2.122, 3.136, 7.457], [-10.765, 3.108, 7.481], [-12.967, 4.504, 7.505], [-4.361, 4.489, 7.522], [-15.196, 3.087, 7.518], [-6.519, 2.99, 7.584], [-8.622, 4.597, 7.635], [-0.01, 4.678, 7.659], [-12.894, 0.033, 9.507], [-4.185, 6.069, 9.566], [-15.114, 1.453, 9.578], [-2.17, 1.594, 9.574], [-10.791, 1.624, 9.663], [-6.44, 1.372, 9.713], [-8.7, 0.008, 9.802], [-0.054, 6.026, 10.014], [-3.136, 2.427, 11.864], [-14.549, 2.373, 11.942], [-11.452, 2.301, 12.108], [-6.224, 2.269, 12.133], [-11.851, 5.349, 12.186], [-2.926, 5.344, 12.364], [-15.112, 5.276, 12.36], [-8.658, 5.276, 12.416], [-0.229, 2.075, 12.502], [-0.304, 5.553, 12.529], [-13.165, 3.936, 13.584], [-13.27, 0.585, 13.586], [-4.518, 3.721, 13.662], [-10.418, 4.065, 13.665], [-10.361, 0.505, 13.676], [-4.415, 0.873, 13.714], [-1.632, 3.672, 13.729], [-16.148, 3.642, 13.76], [-1.865, 0.915, 13.817], [-15.902, 0.882, 13.828], [-7.384, 3.85, 13.8], [-7.535, 0.707, 13.819], [-8.993, 2.34, 14.835], [-5.925, 5.412, 14.906], [-11.749, 2.237, 14.929], [-0.255, 5.402, 14.976], [-3.12, 5.272, 14.969], [-5.998, 2.226, 14.952], [-14.559, 2.378, 15.051], [-14.68, 5.261, 15.034], [-8.844, 5.28, 15.052], [-11.855, 5.401, 15.128], [-0.262, 2.193, 15.125], [-3.145, 2.401, 15.161], [-10.43, 3.793, 16.324], [-10.245, 0.765, 16.323], [-7.367, 3.743, 16.339], [-16.179, 3.851, 16.391], [-15.976, 0.722, 16.395], [-1.566, 3.865, 16.398], [-13.307, 0.81, 16.394], [-1.799, 0.709, 16.402], [-4.69, 3.889, 16.371], [-7.55, 0.847, 16.355], [-4.468, 0.679, 16.383], [-13.1, 3.744, 16.401], [-8.88, 5.259, 17.702], [-5.951, 2.199, 17.701], [-14.596, 5.247, 17.749], [-11.732, 2.187, 17.718], [-3.114, 5.23, 17.747], [-0.239, 2.202, 17.769], [-11.796, 5.406, 17.767], [-8.922, 2.362, 17.695], [-0.257, 5.426, 17.765], [-14.699, 2.362, 17.776], [-6.076, 5.416, 17.702], [-3.149, 2.363, 17.785], [-10.22, 0.71, 19.076], [-7.348, 3.747, 19.041], [-15.973, 0.692, 19.11], [-13.098, 3.727, 19.098], [-4.468, 0.687, 19.082], [-1.573, 3.784, 19.122], [-7.554, 0.828, 19.043], [-4.694, 3.878, 19.079], [-13.317, 0.834, 19.096], [-10.436, 3.857, 19.071], [-1.807, 0.787, 19.101], [-16.19, 3.885, 19.117], [-8.92, 2.378, 20.415], [-6.063, 5.43, 20.42], [-14.7, 2.378, 20.478], [-11.813, 5.425, 20.438], [-3.172, 2.372, 20.454], [-0.282, 5.437, 20.489], [-11.72, 2.205, 20.453], [-8.844, 5.262, 20.419], [-0.211, 2.208, 20.459], [-14.592, 5.269, 20.466], [-5.964, 2.213, 20.428], [-3.096, 5.256, 20.462], [-10.442, 3.876, 21.792], [-7.548, 0.825, 21.783], [-16.181, 3.88, 21.843], [-13.315, 0.841, 21.816], [-4.687, 3.884, 21.802], [-1.809, 0.826, 21.83], [-7.334, 3.743, 21.778], [-4.479, 0.68, 21.802], [-13.113, 3.735, 21.814], [-10.214, 0.691, 21.777], [-1.58, 3.741, 21.828], [-15.964, 0.695, 21.838], [-8.834, 5.248, 23.138], [-5.968, 2.201, 23.159], [-14.595, 5.26, 23.177], [-11.757, 2.208, 23.18], [-3.087, 5.25, 23.173], [-0.193, 2.192, 23.156], [-11.807, 5.423, 23.123], [-8.933, 2.367, 23.09], [-0.294, 5.416, 23.193], [-14.662, 2.352, 23.223], [-6.073, 5.406, 23.136], [-3.207, 2.354, 23.145]]}, "structure_relaxed_in_r2scan": {"lattice_angstrom": [[0.0, 6.108, 0.0], [-17.276, 0.0, 0.0], [-4.24, 3.081, 42.885]], "species": ["Ni", "Ni", "Ni", "Ni", "Ni", "Ni", "Ni", "Ni", "Ni", "Ni", "Ni", "Ni", "Ga", "V", "V", "Ga", "V", "V", "Ga", "V", "V", "Ga", "Ga", "Ga", "Ni", "Ni", "Ni", "Ni", "Ni", "Ni", "Ni", "Ni", "Ni", "Ni", "Ni", "Ni", "As", "As", "As", "As", "As", "In", "Ga", "In", "In", "In", "In", "As", "In", "As", "In", "In", "As", "As", "As", "In", "As", "In", "As", "As", "In", "In", "As", "In", "As", "As", "In", "In", "As", "In", "In", "As", "In", "As", "In", "As", "In", "As", "In", "As", "In", "As", "In", "As", "In", "As", "In", "As", "In", "As", "In", "As", "In", "As", "In", "As", "In", "As", "In", "As", "In", "As", "In", "As", "In", "As", "In", "As", "In", "As", "In", "As", "In", "As", "In", "As", "In", "As", "In", "In", "As", "As", "In", "In", "As", "As", "In", "In", "As", "As", "As", "As", "In", "In", "In", "In", "In", "In", "As", "As", "As", "As", "As", "Ni", "Ni", "Ni", "Ni", "Ni", "Ni", "Ni", "Ni", "Ni", "Ni", "Ni", "Ni", "Ni", "Ga", "Ga", "V", "Ga", "V", "V", "Ga", "V", "V", "Ga", "V", "Ga", "Ni", "Ni", "Ni", "Ni", "Ni", "Ni", "Ni", "Ni", "Ni", "Ni", "Ni", "Ni", "Ga", "Ga", "Ga", "Ga", "Ga", "Ga", "V", "V", "V", "V", "V", "V", "Ni", "Ni", "Ni", "Ni", "Ni", "Ni", "Ni", "Ni", "Ni", "Ni", "Ni", "Ni", "Ga", "Ga", "Ga", "Ga", "Ga", "Ga", "V", "V", "V", "V", "V", "V", "Ni", "Ni", "Ni", "Ni", "Ni", "Ni", "Ni", "Ni", "Ni", "Ni", "Ni", "Ni", "Ga", "Ga", "Ga", "Ga", "Ga", "Ga", "V", "V", "V", "V", "V", "V"], "cartesian_positions_angstrom": [[-6.128, 3.818, -18.554], [-11.779, 0.749, -18.541], [-14.762, 0.746, -18.536], [-11.844, 3.806, -18.525], [-14.688, 3.8, -18.527], [-6.067, 0.712, -18.506], [-0.297, 0.825, -18.488], [-8.947, 0.811, -18.484], [-3.249, 0.708, -18.481], [-3.157, 3.812, -18.468], [-0.374, 3.711, -18.479], [-8.912, 3.751, -18.471], [-4.7, 5.266, -17.274], [-13.238, 5.357, -17.244], [-1.685, 5.341, -17.193], [-16.205, 5.293, -17.237], [-4.662, 2.288, -17.179], [-7.575, 5.333, -17.17], [-7.4, 2.281, -17.154], [-10.441, 2.282, -17.126], [-16.08, 2.281, -17.114], [-1.824, 2.228, -17.137], [-10.343, 5.317, -17.11], [-13.314, 2.258, -17.106], [-11.875, 0.702, -16.0], [-11.889, 3.853, -15.973], [-14.731, 0.582, -15.929], [-8.9, 0.866, -15.903], [-14.673, 3.976, -15.915], [-3.298, 0.574, -15.854], [-0.229, 0.813, -15.847], [-8.908, 3.696, -15.86], [-0.281, 3.706, -15.85], [-3.244, 3.96, -15.802], [-6.058, 0.574, -15.73], [-6.118, 4.023, -15.613], [-4.609, 2.303, -14.67], [-1.618, 5.327, -14.592], [-13.126, 5.332, -14.618], [-7.912, 5.356, -14.507], [-4.628, 5.329, -14.389], [-10.656, 2.304, -14.337], [-16.108, 5.277, -14.397], [-15.686, 2.314, -14.286], [-1.667, 2.317, -14.161], [-7.536, 2.334, -14.106], [-13.05, 0.044, -12.023], [-10.765, 1.387, -11.892], [-17.013, 5.882, -11.916], [-15.134, 1.655, -11.803], [-4.326, 0.175, -11.833], [-8.579, 5.977, -11.798], [-1.971, 1.374, -11.74], [-6.592, 1.571, -11.74], [-12.948, 4.619, -9.818], [-10.865, 2.985, -9.772], [-4.321, 4.591, -9.772], [-2.133, 3.075, -9.734], [-8.704, 4.496, -9.658], [0.016, 4.581, -9.649], [-15.098, 3.112, -9.633], [-6.497, 3.095, -9.616], [-10.822, 1.532, -7.568], [-12.941, 6.072, -7.588], [-2.174, 1.552, -7.567], [-15.088, 1.51, -7.547], [-4.296, 6.087, -7.572], [-8.666, 6.125, -7.555], [-6.467, 1.494, -7.534], [-0.006, 0.044, -7.536], [-10.797, 3.054, -5.399], [-12.957, 4.581, -5.399], [-6.478, 3.054, -5.399], [-8.638, 4.581, -5.399], [-2.16, 3.054, -5.399], [-4.319, 4.581, -5.399], [-15.116, 3.054, -5.399], [0.0, 4.581, -5.399], [-8.638, 0.0, -3.239], [-10.797, 1.527, -3.239], [-4.319, 0.0, -3.239], [-6.478, 1.527, -3.239], [0.0, 0.0, -3.239], [-2.16, 1.527, -3.239], [-12.957, 0.0, -3.239], [-15.116, 1.527, -3.239], [-6.478, 3.054, -1.08], [-8.638, 4.581, -1.08], [-2.16, 3.054, -1.08], [-4.319, 4.581, -1.08], [-15.116, 3.054, -1.08], [0.0, 4.581, -1.08], [-10.797, 3.054, -1.08], [-12.957, 4.581, -1.08], [-4.319, 0.0, 1.08], [-6.478, 1.527, 1.08], [0.0, 0.0, 1.08], [-2.16, 1.527, 1.08], [-12.957, 0.0, 1.08], [-15.116, 1.527, 1.08], [-8.638, 0.0, 1.08], [-10.797, 1.527, 1.08], [-2.16, 3.054, 3.239], [-4.319, 4.581, 3.239], [-15.116, 3.054, 3.239], [0.0, 4.581, 3.239], [-10.797, 3.054, 3.239], [-12.957, 4.581, 3.239], [-6.478, 3.054, 3.239], [-8.638, 4.581, 3.239], [0.0, 0.0, 5.399], [-2.16, 1.527, 5.399], [-12.957, 0.0, 5.399], [-15.116, 1.527, 5.399], [-8.638, 0.0, 5.399], [-10.797, 1.527, 5.399], [-4.319, 0.0, 5.399], [-6.478, 1.527, 5.399], [-2.115, 3.136, 7.475], [-10.78, 3.108, 7.504], [-12.98, 4.52, 7.51], [-4.347, 4.508, 7.521], [-15.202, 3.093, 7.532], [-6.5, 2.997, 7.591], [-8.619, 4.597, 7.615], [-0.011, 4.699, 7.636], [-12.954, -0.004, 9.588], [-4.146, 6.049, 9.627], [-15.146, 1.453, 9.576], [-2.145, 1.595, 9.58], [-10.824, 1.566, 9.626], [-6.406, 1.376, 9.692], [-8.682, 0.016, 9.805], [-0.068, 5.994, 10.07], [-3.138, 2.403, 11.88], [-14.521, 2.351, 11.948], [-11.411, 2.343, 12.056], [-6.214, 2.335, 12.102], [-11.815, 5.31, 12.205], [-2.975, 5.375, 12.302], [-15.085, 5.331, 12.273], [-8.629, 5.358, 12.4], [-0.219, 2.442, 12.388], [-0.271, 5.188, 12.452], [-13.233, 3.943, 13.577], [-13.163, 0.643, 13.583], [-4.48, 3.806, 13.625], [-10.264, 4.026, 13.605], [-10.364, 0.573, 13.623], [-4.485, 0.813, 13.64], [-1.762, 3.748, 13.723], [-15.992, 3.702, 13.751], [-1.671, 0.876, 13.654], [-16.087, 0.89, 13.693], [-7.47, 3.843, 13.746], [-7.441, 0.756, 13.767], [-8.948, 2.273, 14.822], [-5.947, 5.337, 14.876], [-11.74, 2.308, 14.846], [-0.235, 5.337, 14.93], [-3.117, 5.386, 14.92], [-5.988, 2.312, 14.879], [-14.551, 2.241, 14.973], [-14.682, 5.384, 14.948], [-8.83, 5.386, 14.99], [-11.774, 5.301, 15.03], [-0.274, 2.324, 15.01], [-3.129, 2.264, 15.017], [-10.296, 3.778, 16.257], [-10.38, 0.808, 16.259], [-7.464, 3.797, 16.273], [-16.021, 3.791, 16.316], [-16.115, 0.803, 16.312], [-1.726, 3.88, 16.321], [-13.139, 0.766, 16.284], [-1.648, 0.722, 16.317], [-4.526, 3.84, 16.276], [-7.384, 0.809, 16.292], [-4.593, 0.769, 16.293], [-13.232, 3.821, 16.278], [-8.887, 5.385, 17.623], [-5.985, 2.339, 17.625], [-14.631, 5.387, 17.635], [-11.766, 2.334, 17.615], [-3.151, 5.388, 17.649], [-0.268, 2.333, 17.669], [-11.734, 5.333, 17.647], [-8.866, 2.276, 17.59], [-0.218, 5.333, 17.644], [-14.626, 2.274, 17.654], [-6.01, 5.339, 17.602], [-3.113, 2.284, 17.656], [-10.348, 0.799, 18.964], [-7.482, 3.829, 18.954], [-16.108, 0.788, 18.994], [-13.231, 3.834, 18.977], [-4.614, 0.786, 18.988], [-1.727, 3.862, 19.002], [-7.4, 0.769, 18.957], [-4.532, 3.817, 18.987], [-13.142, 0.762, 18.976], [-10.264, 3.799, 18.961], [-1.645, 0.738, 19.001], [-16.024, 3.809, 18.989], [-8.86, 2.265, 20.308], [-6.01, 5.318, 20.312], [-14.619, 2.263, 20.345], [-11.737, 5.316, 20.318], [-3.119, 2.265, 20.339], [-0.216, 5.319, 20.348], [-11.757, 2.316, 20.321], [-8.883, 5.368, 20.321], [-0.248, 2.319, 20.332], [-14.634, 5.372, 20.325], [-6.01, 2.316, 20.329], [-3.138, 5.374, 20.336], [-10.279, 3.812, 21.673], [-7.397, 0.761, 21.687], [-16.017, 3.813, 21.685], [-13.157, 0.751, 21.674], [-4.534, 3.831, 21.683], [-1.64, 0.759, 21.686], [-7.474, 3.837, 21.681], [-4.616, 0.766, 21.681], [-13.234, 3.846, 21.671], [-10.356, 0.786, 21.662], [-1.728, 3.844, 21.682], [-16.096, 0.789, 21.691], [-8.881, 5.376, 23.034], [-5.985, 2.326, 23.035], [-14.626, 5.387, 23.025], [-11.788, 2.33, 23.016], [-3.122, 5.39, 23.022], [-0.242, 2.333, 23.0], [-11.74, 5.339, 23.012], [-8.878, 2.276, 22.983], [-0.225, 5.334, 23.048], [-14.607, 2.288, 23.061], [-6.018, 5.331, 23.027], [-3.139, 2.283, 23.019]]}}, {"contact_face": "(100)", "contact_strains_percent": [6.4, 0.3], "area_angstrom2": 105.5, "formula": "As53Ga26In52Ni61V24", "electron_barrier_eV": -0.61, "hole_barrier_eV": 0.85, "interface_energy_J_per_m2": 0.69, "k_mesh": [4, 2, 1], "largest_force_eV_per_angstrom": 0.098, "relaxation_settled": true, "thickest_mixed_layer_angstrom": 0.5, "contact_atoms": 111, "contact_atoms_over_3.6_angstrom_from_the_semiconductors": 67, "structure_from_the_learned_potential": {"lattice_angstrom": [[8.638, 0.0, 0.0], [0.0, 12.216, 0.0], [-0.776, -3.948, 40.146]], "species": ["Ni", "Ni", "Ni", "Ni", "Ni", "Ni", "Ni", "Ni", "Ni", "Ni", "Ni", "Ni", "Ga", "V", "V", "V", "Ga", "Ga", "V", "V", "Ga", "Ga", "Ga", "V", "Ni", "Ni", "Ni", "Ni", "Ni", "Ni", "Ni", "Ni", "Ni", "Ni", "Ni", "Ni", "Ni", "As", "As", "As", "As", "In", "In", "As", "In", "In", "As", "In", "As", "In", "In", "In", "As", "As", "As", "As", "In", "In", "As", "As", "In", "In", "In", "As", "In", "As", "In", "As", "In", "As", "In", "As", "In", "As", "In", "As", "In", "As", "In", "As", "In", "As", "In", "As", "In", "As", "In", "As", "In", "As", "In", "As", "In", "As", "In", "As", "In", "As", "In", "As", "In", "As", "In", "As", "In", "As", "In", "As", "In", "As", "As", "In", "In", "As", "In", "As", "In", "As", "In", "In", "As", "In", "As", "As", "As", "In", "As", "As", "In", "In", "As", "In", "In", "As", "In", "In", "In", "Ga", "In", "Ga", "As", "As", "As", "As", "Ni", "Ni", "Ni", "Ni", "Ni", "Ni", "Ni", "Ni", "Ni", "Ni", "Ni", "Ni", "Ga", "V", "Ga", "V", "Ga", "Ga", "V", "Ga", "V", "Ga", "V", "V", "Ni", "Ni", "Ni", "Ni", "Ni", "Ni", "Ni", "Ni", "Ni", "Ni", "Ni", "Ni", "Ga", "Ga", "Ga", "Ga", "Ga", "Ga", "V", "V", "V", "V", "V", "V", "Ni", "Ni", "Ni", "Ni", "Ni", "Ni", "Ni", "Ni", "Ni", "Ni", "Ni", "Ni", "Ga", "Ga", "Ga", "Ga", "Ga", "Ga", "V", "V", "V", "V", "V", "V"], "cartesian_positions_angstrom": [[6.21, 9.597, -16.319], [3.552, 3.569, -16.306], [3.526, 11.644, -16.302], [7.866, 11.651, -16.315], [1.805, 1.498, -16.289], [1.852, 9.608, -16.284], [3.627, 7.611, -16.244], [7.949, 7.568, -16.253], [1.814, 5.579, -16.23], [6.161, 1.492, -16.259], [6.15, 5.537, -16.208], [7.858, 3.517, -16.189], [3.922, 1.521, -15.054], [5.686, 11.596, -15.018], [1.442, 3.54, -14.947], [5.876, 7.59, -14.923], [8.273, 5.557, -14.881], [3.916, 5.575, -14.923], [1.418, 11.654, -14.9], [1.586, 7.6, -14.865], [8.252, 1.478, -14.886], [3.894, 9.636, -14.812], [8.287, 9.587, -14.864], [5.796, 3.526, -14.809], [6.131, 9.576, -13.785], [1.8, 9.626, -13.677], [3.52, 3.517, -13.692], [7.697, 11.654, -13.775], [3.502, 11.824, -13.667], [1.882, 1.506, -13.678], [5.961, 1.314, -13.682], [6.107, 5.602, -13.593], [7.924, 3.489, -13.518], [8.024, 7.535, -13.529], [3.708, 7.547, -13.524], [1.812, 5.59, -13.453], [5.677, 3.38, -12.398], [1.449, 3.441, -12.392], [5.936, 7.801, -12.261], [1.602, 7.721, -12.252], [3.937, 1.654, -12.245], [1.073, 11.642, -12.124], [5.602, 11.395, -12.084], [7.381, 1.783, -11.893], [4.033, 5.48, -11.934], [7.956, 5.54, -11.789], [0.102, 10.662, -9.831], [2.215, 9.075, -9.862], [4.419, 10.636, -9.825], [6.549, 9.065, -9.783], [6.32, 2.958, -9.637], [1.923, 3.227, -9.612], [4.201, 4.555, -9.544], [8.37, 4.653, -9.399], [2.141, 1.486, -7.636], [2.222, 7.683, -7.608], [8.65, 12.149, -7.594], [4.312, 12.154, -7.597], [6.51, 7.666, -7.564], [6.467, 1.434, -7.536], [4.352, 6.17, -7.464], [0.043, 6.248, -7.387], [2.16, 3.054, -5.399], [0.0, 10.689, -5.399], [2.16, 9.162, -5.399], [0.0, 4.581, -5.399], [6.478, 3.054, -5.399], [4.319, 10.689, -5.399], [6.478, 9.162, -5.399], [4.319, 4.581, -5.399], [4.319, 6.108, -3.239], [2.16, 1.527, -3.239], [4.319, 12.216, -3.239], [2.16, 7.635, -3.239], [0.0, 6.108, -3.239], [6.478, 1.527, -3.239], [0.0, 12.216, -3.239], [6.478, 7.635, -3.239], [6.478, 9.162, -1.08], [4.319, 4.581, -1.08], [6.478, 3.054, -1.08], [4.319, 10.689, -1.08], [2.16, 9.162, -1.08], [0.0, 4.581, -1.08], [2.16, 3.054, -1.08], [0.0, 10.689, -1.08], [0.0, 0.0, 1.08], [6.478, 7.635, 1.08], [0.0, 6.108, 1.08], [6.478, 1.527, 1.08], [4.319, 0.0, 1.08], [2.16, 7.635, 1.08], [4.319, 6.108, 1.08], [2.16, 1.527, 1.08], [2.16, 3.054, 3.239], [0.0, 10.689, 3.239], [2.16, 9.162, 3.239], [0.0, 4.581, 3.239], [6.478, 3.054, 3.239], [4.319, 10.689, 3.239], [6.478, 9.162, 3.239], [4.319, 4.581, 3.239], [4.319, 6.108, 5.399], [2.16, 1.527, 5.399], [4.319, 0.0, 5.399], [2.16, 7.635, 5.399], [0.0, 6.108, 5.399], [6.478, 1.527, 5.399], [0.0, 0.0, 5.399], [6.478, 7.635, 5.399], [8.63, 10.655, 7.527], [6.488, 3.088, 7.529], [2.15, 3.081, 7.538], [4.312, 10.67, 7.543], [2.156, 9.136, 7.551], [4.32, 4.575, 7.562], [6.47, 9.135, 7.562], [0.004, 4.602, 7.606], [8.623, 0.052, 9.582], [4.319, 0.092, 9.59], [2.182, 7.57, 9.704], [4.336, 6.065, 9.734], [6.477, 1.574, 9.722], [6.498, 7.58, 9.735], [2.12, 1.559, 9.73], [8.641, 6.063, 9.82], [4.335, 10.725, 11.66], [8.597, 10.711, 11.669], [2.111, 9.188, 11.771], [6.384, 9.059, 11.91], [4.263, 4.489, 11.915], [6.492, 2.999, 11.943], [2.09, 2.99, 11.95], [8.558, 4.614, 12.141], [1.155, 7.47, 13.911], [0.522, 11.87, 13.955], [4.823, 11.869, 13.966], [5.597, 7.538, 14.135], [3.48, 5.414, 14.246], [7.733, 5.402, 14.429], [7.162, 1.766, 14.454], [2.84, 1.784, 14.454], [2.954, 9.688, 14.685], [7.283, 9.679, 14.702], [6.869, 11.822, 15.727], [2.562, 11.831, 15.725], [7.73, 7.548, 15.69], [0.774, 1.555, 15.746], [3.503, 7.614, 15.706], [5.086, 1.559, 15.75], [5.618, 5.794, 15.821], [0.809, 9.784, 15.833], [5.135, 9.762, 15.823], [1.193, 5.72, 15.861], [7.136, 3.636, 15.913], [2.793, 3.614, 15.947], [5.009, 3.656, 17.027], [3.277, 5.688, 17.109], [0.678, 3.612, 17.066], [7.253, 1.599, 17.083], [1.007, 7.737, 17.123], [0.498, 11.802, 17.133], [2.939, 1.599, 17.095], [4.812, 11.795, 17.13], [7.616, 5.667, 17.132], [5.352, 7.743, 17.159], [3.014, 9.719, 17.158], [7.336, 9.726, 17.176], [2.638, 11.767, 18.441], [6.954, 11.773, 18.431], [3.02, 7.706, 18.481], [5.23, 1.628, 18.444], [7.364, 7.708, 18.497], [7.098, 3.623, 18.472], [2.793, 3.636, 18.48], [0.933, 9.766, 18.495], [0.917, 1.611, 18.47], [5.459, 5.667, 18.492], [1.152, 5.671, 18.492], [5.252, 9.778, 18.506], [7.383, 1.592, 19.795], [7.414, 9.747, 19.847], [7.544, 5.67, 19.845], [3.07, 1.595, 19.796], [3.09, 9.745, 19.836], [3.235, 5.681, 19.842], [0.596, 11.791, 19.86], [0.81, 7.704, 19.838], [0.702, 3.644, 19.827], [4.92, 11.798, 19.865], [5.123, 7.715, 19.842], [5.024, 3.636, 19.822], [1.0, 1.618, 21.158], [1.014, 9.751, 21.183], [1.114, 5.674, 21.177], [5.322, 1.602, 21.169], [5.341, 9.767, 21.19], [5.428, 5.666, 21.175], [2.718, 11.798, 21.19], [2.815, 7.702, 21.218], [2.802, 3.64, 21.158], [7.04, 11.793, 21.181], [7.149, 7.71, 21.216], [7.126, 3.619, 21.173], [4.98, 11.8, 22.574], [5.006, 7.719, 22.503], [5.039, 3.609, 22.532], [0.636, 11.808, 22.539], [0.676, 7.714, 22.53], [0.722, 3.627, 22.54], [7.434, 9.771, 22.537], [7.519, 5.658, 22.532], [7.416, 1.592, 22.516], [3.13, 9.759, 22.484], [3.191, 5.664, 22.553], [3.107, 1.628, 22.494]]}, "structure_relaxed_in_r2scan": {"lattice_angstrom": [[8.638, 0.0, 0.0], [0.0, 12.216, 0.0], [-0.777, -3.944, 40.136]], "species": ["Ni", "Ni", "Ni", "Ni", "Ni", "Ni", "Ni", "Ni", "Ni", "Ni", "Ni", "Ni", "Ga", "V", "V", "V", "Ga", "Ga", "V", "V", "Ga", "Ga", "Ga", "V", "Ni", "Ni", "Ni", "Ni", "Ni", "Ni", "Ni", "Ni", "Ni", "Ni", "Ni", "Ni", "Ni", "As", "As", "As", "As", "In", "In", "As", "In", "In", "As", "In", "As", "In", "In", "In", "As", "As", "As", "As", "In", "In", "As", "As", "In", "In", "In", "As", "In", "As", "In", "As", "In", "As", "In", "As", "In", "As", "In", "As", "In", "As", "In", "As", "In", "As", "In", "As", "In", "As", "In", "As", "In", "As", "In", "As", "In", "As", "In", "As", "In", "As", "In", "As", "In", "As", "In", "As", "In", "As", "In", "As", "In", "As", "As", "In", "In", "As", "In", "As", "In", "As", "In", "In", "As", "In", "As", "As", "As", "In", "As", "As", "In", "In", "As", "In", "In", "As", "In", "In", "In", "Ga", "In", "Ga", "As", "As", "As", "As", "Ni", "Ni", "Ni", "Ni", "Ni", "Ni", "Ni", "Ni", "Ni", "Ni", "Ni", "Ni", "Ga", "V", "Ga", "V", "Ga", "Ga", "V", "Ga", "V", "Ga", "V", "V", "Ni", "Ni", "Ni", "Ni", "Ni", "Ni", "Ni", "Ni", "Ni", "Ni", "Ni", "Ni", "Ga", "Ga", "Ga", "Ga", "Ga", "Ga", "V", "V", "V", "V", "V", "V", "Ni", "Ni", "Ni", "Ni", "Ni", "Ni", "Ni", "Ni", "Ni", "Ni", "Ni", "Ni", "Ga", "Ga", "Ga", "Ga", "Ga", "Ga", "V", "V", "V", "V", "V", "V"], "cartesian_positions_angstrom": [[6.193, 9.595, -16.302], [3.565, 3.572, -16.298], [3.535, 11.664, -16.31], [7.881, 11.666, -16.314], [1.792, 1.495, -16.301], [1.855, 9.606, -16.266], [3.653, 7.606, -16.215], [7.985, 7.568, -16.236], [1.825, 5.574, -16.176], [6.138, 1.488, -16.254], [6.146, 5.531, -16.183], [7.861, 3.514, -16.173], [3.912, 1.521, -15.049], [5.709, 11.606, -14.985], [1.45, 3.524, -14.947], [5.908, 7.586, -14.914], [8.271, 5.567, -14.878], [3.926, 5.584, -14.911], [1.432, 11.659, -14.898], [1.611, 7.596, -14.864], [8.244, 1.468, -14.875], [3.89, 9.654, -14.813], [8.277, 9.593, -14.877], [5.822, 3.526, -14.802], [6.114, 9.573, -13.782], [1.765, 9.627, -13.692], [3.536, 3.52, -13.678], [7.709, 11.636, -13.765], [3.503, 11.828, -13.656], [1.869, 1.497, -13.664], [5.946, 1.321, -13.667], [6.101, 5.615, -13.582], [7.957, 3.512, -13.534], [8.07, 7.553, -13.49], [3.746, 7.567, -13.498], [1.794, 5.587, -13.443], [5.716, 3.375, -12.405], [1.47, 3.448, -12.391], [5.957, 7.806, -12.254], [1.624, 7.72, -12.249], [3.945, 1.638, -12.248], [1.102, 11.629, -12.132], [5.594, 11.386, -12.087], [7.412, 1.779, -11.901], [4.053, 5.46, -11.934], [7.969, 5.522, -11.806], [0.129, 10.642, -9.828], [2.238, 9.034, -9.882], [4.443, 10.608, -9.81], [6.576, 9.031, -9.803], [6.251, 2.942, -9.693], [1.909, 3.222, -9.641], [4.161, 4.585, -9.498], [8.331, 4.614, -9.405], [2.139, 1.499, -7.62], [2.209, 7.698, -7.577], [8.649, 12.154, -7.612], [4.315, 12.157, -7.615], [6.509, 7.67, -7.542], [6.464, 1.455, -7.532], [4.339, 6.191, -7.46], [0.043, 6.235, -7.42], [2.16, 3.054, -5.399], [0.0, 10.689, -5.399], [2.16, 9.162, -5.399], [0.0, 4.581, -5.399], [6.478, 3.054, -5.399], [4.319, 10.689, -5.399], [6.478, 9.162, -5.399], [4.319, 4.581, -5.399], [4.319, 6.108, -3.239], [2.16, 1.527, -3.239], [4.319, 12.216, -3.239], [2.16, 7.635, -3.239], [0.0, 6.108, -3.239], [6.478, 1.527, -3.239], [0.0, 12.216, -3.239], [6.478, 7.635, -3.239], [6.478, 9.162, -1.08], [4.319, 4.581, -1.08], [6.478, 3.054, -1.08], [4.319, 10.689, -1.08], [2.16, 9.162, -1.08], [0.0, 4.581, -1.08], [2.16, 3.054, -1.08], [0.0, 10.689, -1.08], [0.0, 0.0, 1.08], [6.478, 7.635, 1.08], [0.0, 6.108, 1.08], [6.478, 1.527, 1.08], [4.319, 0.0, 1.08], [2.16, 7.635, 1.08], [4.319, 6.108, 1.08], [2.16, 1.527, 1.08], [2.16, 3.054, 3.239], [0.0, 10.689, 3.239], [2.16, 9.162, 3.239], [0.0, 4.581, 3.239], [6.478, 3.054, 3.239], [4.319, 10.689, 3.239], [6.478, 9.162, 3.239], [4.319, 4.581, 3.239], [4.319, 6.108, 5.399], [2.16, 1.527, 5.399], [4.319, 0.0, 5.399], [2.16, 7.635, 5.399], [0.0, 6.108, 5.399], [6.478, 1.527, 5.399], [0.0, 0.0, 5.399], [6.478, 7.635, 5.399], [8.635, 10.671, 7.533], [6.493, 3.092, 7.547], [2.152, 3.083, 7.556], [4.317, 10.682, 7.544], [2.16, 9.142, 7.564], [4.323, 4.588, 7.561], [6.477, 9.141, 7.577], [0.008, 4.616, 7.596], [8.64, 0.047, 9.626], [4.335, 0.09, 9.623], [2.188, 7.581, 9.7], [4.34, 6.059, 9.76], [6.489, 1.583, 9.718], [6.508, 7.583, 9.731], [2.135, 1.571, 9.729], [8.652, 6.052, 9.843], [4.368, 10.712, 11.691], [8.603, 10.687, 11.703], [2.125, 9.182, 11.815], [6.371, 9.006, 11.97], [4.232, 4.49, 11.936], [6.46, 2.981, 11.987], [2.059, 2.981, 11.996], [8.52, 4.628, 12.158], [1.137, 7.474, 13.946], [0.522, 11.883, 13.985], [4.826, 11.882, 14.001], [5.573, 7.556, 14.202], [3.481, 5.432, 14.282], [7.721, 5.432, 14.475], [7.164, 1.771, 14.444], [2.841, 1.788, 14.443], [2.968, 9.72, 14.686], [7.306, 9.709, 14.704], [6.923, 11.846, 15.709], [2.611, 11.852, 15.712], [7.685, 7.591, 15.74], [0.767, 1.593, 15.732], [3.44, 7.647, 15.749], [5.082, 1.602, 15.731], [5.597, 5.79, 15.848], [0.83, 9.792, 15.861], [5.149, 9.78, 15.843], [1.17, 5.719, 15.879], [7.189, 3.62, 15.913], [2.841, 3.601, 15.942], [5.038, 3.671, 17.048], [3.261, 5.677, 17.103], [0.711, 3.627, 17.087], [7.233, 1.607, 17.102], [1.042, 7.729, 17.133], [0.504, 11.83, 17.133], [2.92, 1.608, 17.109], [4.818, 11.826, 17.132], [7.605, 5.657, 17.128], [5.364, 7.743, 17.165], [3.011, 9.741, 17.168], [7.336, 9.746, 17.183], [2.63, 11.775, 18.409], [6.943, 11.78, 18.389], [3.092, 7.71, 18.483], [5.203, 1.632, 18.444], [7.417, 7.707, 18.488], [7.137, 3.628, 18.456], [2.83, 3.64, 18.465], [0.904, 9.772, 18.468], [0.895, 1.612, 18.47], [5.469, 5.69, 18.493], [1.162, 5.687, 18.495], [5.224, 9.785, 18.479], [7.366, 1.598, 19.794], [7.399, 9.761, 19.836], [7.557, 5.671, 19.848], [3.059, 1.601, 19.798], [3.079, 9.762, 19.83], [3.25, 5.679, 19.844], [0.634, 11.798, 19.852], [0.879, 7.715, 19.823], [0.753, 3.641, 19.82], [4.964, 11.805, 19.86], [5.198, 7.723, 19.826], [5.077, 3.633, 19.814], [0.986, 1.623, 21.166], [0.994, 9.755, 21.168], [1.119, 5.678, 21.158], [5.309, 1.602, 21.189], [5.326, 9.77, 21.179], [5.431, 5.668, 21.156], [2.719, 11.809, 21.188], [2.865, 7.711, 21.206], [2.835, 3.645, 21.167], [7.054, 11.802, 21.164], [7.192, 7.723, 21.202], [7.154, 3.621, 21.186], [4.991, 11.803, 22.57], [5.028, 7.719, 22.498], [5.059, 3.616, 22.534], [0.636, 11.82, 22.539], [0.694, 7.711, 22.515], [0.746, 3.63, 22.543], [7.397, 9.783, 22.548], [7.485, 5.664, 22.542], [7.378, 1.593, 22.529], [3.09, 9.771, 22.494], [3.162, 5.672, 22.567], [3.064, 1.636, 22.507]]}}], "notes_on_the_results": {"notes": ["at electron barriers under 0.11 eV the Fermi level is inside r²SCAN's own conduction band, whose electrons may hold the barrier up", "the search could add or remove atoms at the chemical potentials given, as if from a reservoir, and the interface energy includes what that gained; had the two crystals been their only source, with pure elements left over, the same cells would give 1.10 J/m², or less if those elements reacted in turn"]}, "run_times": ["structure search with the learned potential PET-MAD, 4 runs (108 to 240 atoms): 427 to 1,289 s each on 16 vCPUs (AMD EPYC, Intel Xeon).", "r²SCAN relaxation in our DFT code, 2 runs (216 to 240 atoms): 634 to 1,068 s each on 60 vCPUs (AMD EPYC, Intel Xeon).", "r²SCAN single point in our DFT code (240 atoms): 1,551 s on 60 vCPUs (AMD EPYC).", "r²SCAN single point in our DFT code (216 atoms): 245 s on 60 vCPUs (Intel Xeon)."]}